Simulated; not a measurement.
{"series": "XPS lines: the passivants of one O vacancy (at O157, a vacancy of O) in a stack of Al₂O₃ on GaN(0001), by the passivant", "what_changes": "the passivant. The atom with the hole differs too, as each member says", "about": "These values are gathered from the members' own records, and the series may have further members that aren't given here. A pair of members is compared in the methods that have both. The methods disagree on it if two put it in opposite orders, each by more than any stated margin, and it's otherwise too close to tell if one is within that margin. Signs are counted likewise. A percentage is null where the mean size is within the margin. Agreement between methods doesn't show that they're right.", "quantities": [{"quantity": "the change that the defect makes in an atom's Ga 2p binding energy, in eV, with the defect in charge 0", "methods_and_checks": ["XPS binding energies by ΔSCF in VASP 6.6.1, with plane waves to 420 eV and PAW potentials, in the screened hybrid HSE06, the meta-GGA r²SCAN and the GGA PBEsol, each self-consistent. A binding energy is the total energy with one core electron taken from one atom, less the ground state's, with the atoms held. The valence electrons relax about the hole. The hole is spherical and has no spin, and the other core electrons are frozen, so there are no multiplets, spin–orbit splittings, satellites or widths. The structures were relaxed beforehand in our DFT code's HSE06. The runs have the one k-point (¼, ¼, ¼). The electron leaves the cell, and the hole's periodic images are removed by this study's own solution of Komsa and Pasquarello's model, with the layers' calculated optical permittivities. That leaves a lone hole at its nearest interface, with the thick layer on each side going on for ever, and with any layer of under 8.5 Å between them as it is. No layer has free carriers. The defect has the lowest form that a search found near its site, from starts that were built by rule or proposed by learned potentials. It's named as it was built, and its bonds show what it became. Only a few of the added and near atoms have a hole. Most near ones were picked for a bond to an added atom or for the largest change of their potential in our DFT code, so they aren't typical. Each charge has the spin that a search for lower electronic states found in our DFT code, and keeps it with the hole. Of the charges that stayed at the defect, those given are up to three that HSE06 has lowest as the Fermi level crosses the gap of GaN, with the one at its top, and the neutral one of a bare O vacancy. None under −4 was tried, and those over +4 only for some impurities and added protons. The defect's own images are removed by that model too, with static permittivities, and its cell is lined up with the clean stack at the far atoms. Each binding energy is calculated as a difference from the same line in a gas. A shift uses no measured value. The valence edge of GaN is its bulk's, at the layer's middle in the clean stack, in each functional's own bands, and a crystal's includes spin–orbit coupling. Its distance from this cell's last filled level is our DFT code's, with r²SCAN's for PBEsol. A measurement from the Fermi level is higher by that level's height over the edge. Against measurements, this study's HSE06 values (r²SCAN's at metals) were off on average by 0.32 eV (28.4%) in 55 shifts of atoms at interfaces or defects (with the right sign in 50 of the 51 of 0.3 eV or more), 0.33 eV (12.1%) in 16 shifts between layers (with the right sign in 16 of the 16 of 0.3 eV or more) and 0.42 eV (42% of a typical shift of 1 eV) in 38 lines counted from another element's or from a metal's Fermi level. Our marks are 25% with nine right signs in ten for each of the first two groups, and 0.5 eV for the third. By those, the first misses. Without GeO₂'s values, whose miss led us to change Ge's PAW file, the first group was 0.29 eV (26.6%) off, and the first misses. 49 more measured values have no calculated one. A measured peak's assignment to a bonding is itself often inferred, and some were measured on another shell, as Ga's and Ge's 3d. Of the shifts in the first two groups, Ga's 6 were 0.39 eV (55%) off, too small. As a test of the frozen core, HSE06's shifts between gas molecules were set against all-electron ΔSCF in PySCF: Ga 2p was, on average over 2 shifts, 0.08 eV (5%) too large. Each value is one atom's, in one small model, and atoms of one bonding differ by a few tenths of an eV in a glass. The core is frozen but for the hole."], "members": [{"member": "a vacancy of O, with 2 F (built at O157), 0.7 Å into the amorphous Al₂O₃ from interface 1: Ga142, bonded to the added F, with bonds to three N and one F", "HSE06": 0.5, "r²SCAN": 0.49, "PBEsol": 0.44}, {"member": "a vacancy of O, with 2 H (built at O157), 0.7 Å into the amorphous Al₂O₃ from interface 1: Ga142, bonded to the added H, with bonds to three N and one H", "HSE06": 0.02, "r²SCAN": 0.03, "PBEsol": 0.0}], "agreement": {"margin": 0.1, "all methods": {"on_each_member's_sign": {"agree": 1, "disagree": 0, "too_close_to_tell": 1}, "on_each_pair's_order": {"agree": 1, "disagree": 0}}, "r²SCAN against HSE06": {"on_each_member's_sign": {"agree": 1, "disagree": 0, "too_close_to_tell": 1}, "on_each_pair's_order": {"agree": 1, "disagree": 0}, "mean_difference": 0.0, "mean_absolute_difference_as_percent_of_the_mean_size": 3.8, "mean_absolute_difference_in_changes_between_members_as_percent_of_their_mean_size": 4.2}, "PBEsol against HSE06": {"on_each_member's_sign": {"agree": 1, "disagree": 0, "too_close_to_tell": 1}, "on_each_pair's_order": {"agree": 1, "disagree": 0}, "mean_difference": -0.04, "mean_absolute_difference_as_percent_of_the_mean_size": 15.4, "mean_absolute_difference_in_changes_between_members_as_percent_of_their_mean_size": 8.3}}}, {"quantity": "the change that the defect makes in an atom's O 1s binding energy, in eV, with the defect in charge 0", "methods_and_checks": ["XPS binding energies by ΔSCF in VASP 6.6.1, with plane waves to 420 eV and PAW potentials, in the screened hybrid HSE06, the meta-GGA r²SCAN and the GGA PBEsol, each self-consistent. A binding energy is the total energy with one core electron taken from one atom, less the ground state's, with the atoms held. The valence electrons relax about the hole. The hole is spherical and has no spin, and the other core electrons are frozen, so there are no multiplets, spin–orbit splittings, satellites or widths. The structures were relaxed beforehand in our DFT code's HSE06. The runs have the one k-point (¼, ¼, ¼). The electron leaves the cell, and the hole's periodic images are removed by this study's own solution of Komsa and Pasquarello's model, with the layers' calculated optical permittivities. That leaves a lone hole at its nearest interface, with the thick layer on each side going on for ever, and with any layer of under 8.5 Å between them as it is. No layer has free carriers. The defect has the lowest form that a search found near its site, from starts that were built by rule or proposed by learned potentials. It's named as it was built, and its bonds show what it became. Only a few of the added and near atoms have a hole. Most near ones were picked for a bond to an added atom or for the largest change of their potential in our DFT code, so they aren't typical. Each charge has the spin that a search for lower electronic states found in our DFT code, and keeps it with the hole. Of the charges that stayed at the defect, those given are up to three that HSE06 has lowest as the Fermi level crosses the gap of GaN, with the one at its top, and the neutral one of a bare O vacancy. None under −4 was tried, and those over +4 only for some impurities and added protons. The defect's own images are removed by that model too, with static permittivities, and its cell is lined up with the clean stack at the far atoms. Each binding energy is calculated as a difference from the same line in a gas, and put on an absolute scale by the measured O 1s at 539.9 eV in H₂O (as given in Huang, J. Chem. Theory Comput., 20, 7990, 2024). A shift uses no measured value. The valence edge of GaN is its bulk's, at the layer's middle in the clean stack, in each functional's own bands, and a crystal's includes spin–orbit coupling. Its distance from this cell's last filled level is our DFT code's, with r²SCAN's for PBEsol. A measurement from the Fermi level is higher by that level's height over the edge. Against measurements, this study's HSE06 values (r²SCAN's at metals) were off on average by 0.32 eV (28.4%) in 55 shifts of atoms at interfaces or defects (with the right sign in 50 of the 51 of 0.3 eV or more), 0.33 eV (12.1%) in 16 shifts between layers (with the right sign in 16 of the 16 of 0.3 eV or more) and 0.42 eV (42% of a typical shift of 1 eV) in 38 lines counted from another element's or from a metal's Fermi level. Our marks are 25% with nine right signs in ten for each of the first two groups, and 0.5 eV for the third. By those, the first misses. Without GeO₂'s values, whose miss led us to change Ge's PAW file, the first group was 0.29 eV (26.6%) off, and the first misses. 49 more measured values have no calculated one. A measured peak's assignment to a bonding is itself often inferred, and some were measured on another shell, as Ga's and Ge's 3d. Of the shifts in the first two groups, O's 12 were 0.50 eV (32.1%) off. As a test of the frozen core, HSE06's shifts between gas molecules were set against all-electron ΔSCF in PySCF: O 1s was, on average over 15 shifts, 0.02 eV (1%) off. Each value is one atom's, in one small model, and atoms of one bonding differ by a few tenths of an eV in a glass. The core is frozen but for the hole."], "members": [{"member": "a vacancy of O, with 2 F (built at O157), 0.7 Å into the amorphous Al₂O₃ from interface 1: O206, 2.6 Å from the defect's centre, with bonds to three Al", "HSE06": -0.45, "r²SCAN": -0.44, "PBEsol": -0.41}, {"member": "a vacancy of O, with 2 H (built at O157), 0.7 Å into the amorphous Al₂O₃ from interface 1: O161, 2.9 Å from the defect's centre, with bonds to two Al and one Ga", "HSE06": 0.05, "r²SCAN": 0.05, "PBEsol": 0.05}], "agreement": {"margin": 0.1, "all methods": {"on_each_member's_sign": {"agree": 1, "disagree": 0, "too_close_to_tell": 1}, "on_each_pair's_order": {"agree": 1, "disagree": 0}}, "r²SCAN against HSE06": {"on_each_member's_sign": {"agree": 1, "disagree": 0, "too_close_to_tell": 1}, "on_each_pair's_order": {"agree": 1, "disagree": 0}, "mean_difference": 0.005, "mean_absolute_difference_as_percent_of_the_mean_size": 2.0, "mean_absolute_difference_in_changes_between_members_as_percent_of_their_mean_size": 2.0}, "PBEsol against HSE06": {"on_each_member's_sign": {"agree": 1, "disagree": 0, "too_close_to_tell": 1}, "on_each_pair's_order": {"agree": 1, "disagree": 0}, "mean_difference": 0.02, "mean_absolute_difference_as_percent_of_the_mean_size": 8.0, "mean_absolute_difference_in_changes_between_members_as_percent_of_their_mean_size": 8.0}}}]}